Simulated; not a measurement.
{"formula": "AgCuTiS3", "space_group": "P2_1/m", "property": "infrared spectrum", "method": {"name": "r²SCAN, from the harmonic vibrations at Γ and the Born charges", "program": "dft", "known_error": "In our tests of r²SCAN on 200 measured infrared and Raman lines of 41 crystals, half of the frequencies were within 1.6% and nine in ten within 7%, soft ones worst, but no intensity was compared with a measurement."}, "notes": ["By symmetry, the optical modes are 12Ag + 6Bg, seen in Raman spectra alone; and 5Au + 10Bu, seen in infrared spectra alone.", "Only a few kinds of bond are examined in naming a mode's motion, so it may also stretch others.", "The lines are at their harmonic, transverse frequencies, and a negative one is imaginary. Stability away from Γ wasn't calculated. Intensities are areas, averaged over directions and for a mole of the formula as it's written. A relative one has the largest as 100, and is null where symmetry forbids the line. Brackets give the direction of the field that is absorbed. Only the main shares of the kinetic energy are given.", "The remaining notes are on the crystal's structure and ground state.", "r²SCAN puts Cu's and Ag's filled d levels too high, so such a compound's gap is typically 0.6 to 1.1 eV too narrow, and can close."], "caution": "Some of these results are doubtful; see the notes after them.", "values": {"infrared_active_lines": 15, "strongest_line_cm-1": null, "as_calculated_for_the_unstable_structure": {"strongest_line_cm-1": 124, "its_intensity_km_per_mol": 1455, "total_intensity_km_per_mol": 3685, "highest_polar_longitudinal_frequency_cm-1": 383, "lines": [{"frequency_cm-1": -27, "symmetry": "Bu (⊥ b)", "relative_intensity": 2, "raman_active": false, "kinetic_energy": "Ag 65%, S 18%"}, {"frequency_cm-1": 46, "symmetry": "Ag", "relative_intensity": null, "raman_active": true, "kinetic_energy": "Ag 98%"}, {"frequency_cm-1": 50, "symmetry": "Bg", "relative_intensity": null, "raman_active": true, "kinetic_energy": "Ag 97%"}, {"frequency_cm-1": 51, "symmetry": "Au (∥ b)", "relative_intensity": 3, "raman_active": false, "kinetic_energy": "Ag 66%, S 17%"}, {"frequency_cm-1": 70, "symmetry": "Ag", "relative_intensity": null, "raman_active": true, "kinetic_energy": "Ag 73%"}, {"frequency_cm-1": 80, "symmetry": "Bg", "relative_intensity": null, "raman_active": true, "kinetic_energy": "Ti 55%, S 28%, Cu 18%"}, {"frequency_cm-1": 86, "symmetry": "Ag", "relative_intensity": null, "raman_active": true, "kinetic_energy": "S 33%, Ti 26%, Cu 22%"}, {"frequency_cm-1": 91, "symmetry": "Bu (⊥ b)", "relative_intensity": 0, "raman_active": false, "kinetic_energy": "Cu 54%, S 28%"}, {"frequency_cm-1": 96, "symmetry": "Au (∥ b)", "relative_intensity": 2, "raman_active": false, "kinetic_energy": "Cu 55%, S 34%"}, {"frequency_cm-1": 109, "symmetry": "Bu (⊥ b)", "relative_intensity": 3, "raman_active": false, "kinetic_energy": "Ag 51%, S 28%, Ti 18%"}, {"frequency_cm-1": 120, "symmetry": "Ag", "relative_intensity": null, "raman_active": true, "kinetic_energy": "Cu 46%, Ti 26%, S 22%"}, {"frequency_cm-1": 122, "symmetry": "Bg", "relative_intensity": null, "raman_active": true, "kinetic_energy": "Cu 62%, Ti 25%"}, {"frequency_cm-1": 124, "symmetry": "Au (∥ b)", "relative_intensity": 100, "raman_active": false, "kinetic_energy": "S 49%, Ti 48%", "motion": "stretches Ti–S"}, {"frequency_cm-1": 132, "symmetry": "Ag", "relative_intensity": null, "raman_active": true, "kinetic_energy": "Cu 73%, S 24%"}, {"frequency_cm-1": 161, "symmetry": "Bu (⊥ b)", "relative_intensity": 2, "raman_active": false, "kinetic_energy": "Cu 52%, S 34%"}, {"frequency_cm-1": 165, "symmetry": "Bg", "relative_intensity": null, "raman_active": true, "kinetic_energy": "S 91%", "motion": "stretches Ti–S"}, {"frequency_cm-1": 192, "symmetry": "Au (∥ b)", "relative_intensity": 17, "raman_active": false, "kinetic_energy": "S 81%", "motion": "stretches Cu–S"}, {"frequency_cm-1": 199, "symmetry": "Ag", "relative_intensity": null, "raman_active": true, "kinetic_energy": "Ti 50%, S 44%"}, {"frequency_cm-1": 205, "symmetry": "Bu (⊥ b)", "relative_intensity": 9, "raman_active": false, "kinetic_energy": "S 69%, Ti 20%"}, {"frequency_cm-1": 224, "symmetry": "Bg", "relative_intensity": null, "raman_active": true, "kinetic_energy": "S 80%, Cu 18%", "motion": "stretches Cu–S"}, {"frequency_cm-1": 226, "symmetry": "Au (∥ b)", "relative_intensity": 35, "raman_active": false, "kinetic_energy": "S 88%", "motion": "stretches Ti–S"}, {"frequency_cm-1": 232, "symmetry": "Bg", "relative_intensity": null, "raman_active": true, "kinetic_energy": "S 87%", "motion": "stretches Ti–S"}, {"frequency_cm-1": 242, "symmetry": "Ag", "relative_intensity": null, "raman_active": true, "kinetic_energy": "S 81%, Cu 18%", "motion": "stretches Ti–S"}, {"frequency_cm-1": 254, "symmetry": "Bu (⊥ b)", "relative_intensity": 3, "raman_active": false, "kinetic_energy": "S 84%", "motion": "stretches Cu–S"}, {"frequency_cm-1": 271, "symmetry": "Ag", "relative_intensity": null, "raman_active": true, "kinetic_energy": "S 97%"}, {"frequency_cm-1": 279, "symmetry": "Bu (⊥ b)", "relative_intensity": 21, "raman_active": false, "kinetic_energy": "S 65%, Ti 25%", "motion": "stretches Cu–S"}, {"frequency_cm-1": 292, "symmetry": "Ag", "relative_intensity": null, "raman_active": true, "kinetic_energy": "S 74%", "motion": "stretches Cu–S and Ti–S"}, {"frequency_cm-1": 309, "symmetry": "Bu (⊥ b)", "relative_intensity": 27, "raman_active": false, "kinetic_energy": "S 75%, Ti 23%", "motion": "stretches Ti–S"}, {"frequency_cm-1": 316, "symmetry": "Ag", "relative_intensity": null, "raman_active": true, "kinetic_energy": "S 79%, Ti 21%", "motion": "stretches Ti–S"}, {"frequency_cm-1": 335, "symmetry": "Bu (⊥ b)", "relative_intensity": 15, "raman_active": false, "kinetic_energy": "S 84%", "motion": "stretches Ti–S"}, {"frequency_cm-1": 345, "symmetry": "Ag", "relative_intensity": null, "raman_active": true, "kinetic_energy": "S 67%, Ti 31%", "motion": "stretches Ti–S"}, {"frequency_cm-1": 358, "symmetry": "Ag", "relative_intensity": null, "raman_active": true, "kinetic_energy": "S 69%, Ti 25%", "motion": "stretches Ti–S"}, {"frequency_cm-1": 365, "symmetry": "Bu (⊥ b)", "relative_intensity": 15, "raman_active": false, "kinetic_energy": "S 54%, Ti 42%", "motion": "stretches Ti–S"}]}}, "structure": {"cell": {"a": 7.037, "b": 3.552, "c": 9.198, "beta": 107.45}, "sites": [["Ag", "2e", 0.1257, 0.25, 0.129], ["Cu", "2e", 0.8728, 0.25, 0.4253], ["Ti", "2e", 0.352, 0.25, 0.8056], ["S", "2e", 0.0031, 0.25, 0.6892], ["S", "2e", 0.5411, 0.25, 0.326], ["S", "2e", 0.6933, 0.25, 1.0071]], "relaxed_in": "r²SCAN", "starting_structure": "a calculated one from the Alexandria database"}, "ground_state": {"method": "r²SCAN", "program": "dft", "energy_above_hull_meV_per_atom": 40, "magnetic_order": "none"}, "notes_on_the_results": {"notes": ["No line or strength counts as a value, since the structure is unstable.", "The Born charges, as means over directions and each element's atoms, are 1.57 for Ag, 0.37 for Cu, 4.95 for Ti and −2.30 for S. A line's dipole needn't follow from the mean Born charges, since their principal values run from 1.13 to 2.06 for Ag, from 2.13 to 7.66 for Ti and from −4.30 to −1.04 for S.", "An imaginary frequency means that in r²SCAN the crystal would distort along that vibration. Moving the atoms along the vibration at 27i cm⁻¹ would lower the space group to Pm."]}, "run_times": {"this_property": ["r²SCAN DFPT Γ-point phonons, permittivity and Born charges with their ground state (12 atoms, 168 k-points, further k-points of its own for the field's response): 3.2 min on 16 vCPUs (Intel Xeon).", "r²SCAN DFPT Γ-point phonons with their ground state (12 atoms, 700 k-points): 3.9 min on 16 vCPUs (Intel Xeon).", "Together these used 1.9 vCPU-hours."]}}